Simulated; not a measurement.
{"formula": "MgHf2Ru5B2", "space_group": "P4/mbm", "property": "plasma frequency and Fermi velocity", "method": {"name": "r²SCAN", "program": "The DFT code and BoltzTraP2 26.3.1", "known_error": "In our tests on 28 metals, its plasma frequencies missed the measured ones by 13% in the median and were mostly too high, most of all in the magnets Fe and FeSn, at 1.7 and 2.6 times the measured."}, "notes": ["BoltzTraP2 interpolated the bands from 539 irreducible k-points. The sums over the Fermi surface are at 300 K, without spin–orbit coupling. The plasma frequency is Drude's, unscreened. All electrons are taken to have one mean free path λ, which isn't calculated. Correlations that make electrons heavier are left out."], "values": {"plasma_frequency_eV": 3.49, "rms_fermi_velocity_1e5_m_per_s": 2.79, "resistivity_times_mean_free_path_1e-16_ohm_m2": 12.6, "lowest_plasma_frequency_eV": 2.61, "highest_plasma_frequency_eV": 4.79, "resistivity_times_mean_free_path_along_best_axis_1e-16_ohm_m2": 7.58, "resistivity_times_mean_free_path_along_worst_axis_1e-16_ohm_m2": 18.7}, "structure": {"cell": {"a": 9.336, "c": 3.089}, "sites": [["Mg", "2a", 0, 0, 0], ["Hf", "4g", 0.1757, 0.6757, 0], ["Ru", "2c", 0, 0.5, 0.5], ["Ru", "8j", 0.0715, 0.2189, 0.5], ["B", "4g", 0.3747, 0.8747, 0]], "relaxed_in": "r²SCAN", "starting_structure": "a calculated one from the Alexandria database"}, "ground_state": {"method": "r²SCAN", "program": "dft", "energy_above_hull_meV_per_atom": 29, "magnetic_order": "none"}, "notes_on_the_results": {"notes": ["The plasma frequency is 2.61 eV in the ab plane and 4.79 along c, with a root mean square of 3.49. On their own k-mesh, these sums have 0.80 states per eV and atom at the Fermi level.", "The resistivity times λ is 18.7 × 10⁻¹⁶ Ω m² in the ab plane and 7.58 along c, with a harmonic mean of 12.6."]}, "run_times": {"this_property": ["r²SCAN single point with band energies, 7 runs (20 atoms, 162 k-points): from 18 s (bands at 96 k-points) to 88 s (bands at 539 k-points) on 16 vCPUs (Intel Xeon), summing to 6.4 min.", "BoltzTraP2, band interpolation and Boltzmann transport, 4 runs (20 atoms, 15 bands): from 3 s (45 irreducible k-points) to 8 s (539 irreducible k-points) on 4 vCPUs (AMD EPYC), summing to 23 s.", "Together these used 1.7 vCPU-hours."]}}